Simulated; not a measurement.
{"formula": "MnFeIr6", "space_group": "P4/mmm", "property": "Bader charges", "method": {"name": "r²SCAN, with Bader's analysis of the density", "program": "our DFT code", "known_error": "In our tests on over 100 crystals, our DFT code's and VASP's mean charges of an element differed by 0.01 e in the median, and by about 0.3 e at most, in perchlorates, where our DFT code's match a calculation with all the electrons."}, "notes": ["Sites are numbered by element in the order of the structure's list, and are given only where an element's atoms differ by 0.05 e or more.", "A Bader charge is not an oxidation state: in a salt it's usually smaller, and in an alloy it also counts how the atoms share the space.", "Our own script averages the atoms' charges, and gives any maximum of the density on a bond between two like atoms of a non-metal or metalloid to those atoms.", "Electrons between the atoms, as in an electride, count as an atom's unless the density has a maximum there.", "The values leave out spin–orbit coupling.", "The remaining notes are on the crystal's structure and ground state.", "r²SCAN puts the magnetic metals Cr, Fe and Co too low in energy beside many of their compounds, so one that has been made can seem unstable, most of all where that element is among its competing phases.", "r²SCAN can give a metal moments that are too large, or that the real one lacks, and can choose the wrong order."], "values": {"mean_charges_e": {"Mn": 1.04, "Fe": 0.91, "Ir": -0.32}, "charges_of_unlike_sites_e": {"Ir1": -0.34, "Ir2": -0.29, "Ir3": -0.33}, "mean_basin_volumes_Å3": {"Mn": 8.9, "Fe": 9.0, "Ir": 15.5}}, "structure": {"cell": {"a": 3.816, "c": 7.617}, "sites": [["Mn", "1a", 0, 0, 0], ["Fe", "1b", 0, 0, 0.5], ["Ir", "1c", 0.5, 0.5, 0], ["Ir", "1d", 0.5, 0.5, 0.5], ["Ir", "4i", 0, 0.5, 0.2517]], "relaxed_in": "r²SCAN", "starting_structure": "a calculated one from the Alexandria database"}, "ground_state": {"method": "r²SCAN", "program": "our DFT code", "energy_above_hull_meV_per_atom": 22, "magnetic_order": "ferrimagnetic"}, "run_times": {"this_property": ["Our DFT code, r²SCAN single point with Bader charges (8 atoms, 810 k-points, spin-polarised): 78 s on 4 vCPUs (AMD EPYC)."]}}